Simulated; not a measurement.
{"property": "binding energies and charge levels of a defect pair", "host": "monoclinic HfO₂", "formula": "HfO2", "space_group": "P2_1/c", "defect": "Sr on a site of Hf next to Zr on a site of Hf", "symbol": "Sr_Hf–Zr_Hf", "method": "The defects' values and the gaps are calculated by DFT, and not measured. The main ones are the hybrid HSE06's, with PBE0's and r²SCAN's beside them where those were obtained. The program is the DFT code, a plane-wave PAW code, at 420 eV, with one mean-value k-point in each supercell. In every functional the cell is held at r²SCAN's lattice, and the host's sites and the distances between them are r²SCAN's. At each charge r²SCAN relaxed many starts in the small cell (sites, bonds made or broken, spins and random moves), and the best of those in the main cell. HSE06 then relaxed the best few at the charges that might be stable, with further starts where a carrier might settle on one atom. PBE0, whose gap is wider, relaxed HSE06's lowest states again. Charged cells have Kumagai and Oba's correction (Phys. Rev. B 89, 195205), by our own code, with the static permittivity. Band edges are the perfect crystal's in the same functional, a hybrid's from a coarse mesh plus r²SCAN's change to a fine one, and they aren't shifted to the measured gap. As a check of the size, r²SCAN's lowest structures were relaxed again in the large cell. There is no spin–orbit coupling, dispersion term or vibrational energy. Each run's spin is collinear and fixed. Open shells with no net spin were tried only on dangling bonds in a covalent crystal, or where some moments had turned over by themselves. Holes on separate anions were mostly tried only with parallel spins, so their net spin is undecided.", "known_error": "Against 60 measured levels of pairs, most of them in Si and none a deep one in an oxide, this method's HSE06 missed by 0.09 eV on average and by at most 0.42, so close levels or spins may be in the wrong order, and 14 of the 60 came out metastable or at or beyond a band's edge. Against 18 measured binding energies HSE06 missed by 0.21 eV on average and by at most 0.74, nearly always binding too strongly. Other functionals' values weren't checked against measurements. Levels in wide-gap oxides and nitrides are probably less sure, since they move with the share of exact exchange. The large cell moved about 95% of r²SCAN's levels and bindings by 0.09 eV or less, though it tends to move a layered host's further. Searching 61 defects again, with three times the random moves, found a lower state in HSE06 for 5 of them, by 0.2 to 0.5 eV, and at 7 of 183 stable charges.", "definitions": "The two parts are nearest neighbours of their kinds of site, and an interstitial lies beside its partner or on an atom beside it. A binding energy is the separate parts' energy less the pair's, so it's positive where they attract. At a fixed charge the parts share it in the cheapest way that their counted states allow, which may leave a hole (h⁺) or an electron (e⁻) to the crystal. At a given Fermi level each has its own stable charge, and electrons come and go at that level. A neutral defect is the lowest of its neutral state and its charged ones with their carriers given to the crystal, at the band's edge or self-trapped. Each charge has the lowest sites, shape and spin that were found for it, so a level may join states on unlike sites. Levels are thermodynamic. Stable charges, structures and unlabelled values are HSE06's. A level at or just beyond an edge is of a localised state, and may lie inside the real gap, above all where HSE06's is too narrow. Another functional's values are for the same charges, from its own valence band, and may lie outside its own gap. They're left out where no such state was obtained in it, or its lowest isn't counted. A state isn't counted if a carrier has over 30% of its weight spread on the far half of the atoms, so shallow, hydrogen-like levels are missing, and such a donor or acceptor shows as charged across the gap. Nor is one in which the host breaks down at an extreme charge, by joining its anions with more holes than the parts bring or by further atoms leaving their sites, though most that have a milder charge's shape do count, as do most pairs with v_O at +2. Such states weren't searched in full. A state's energy is its cell's less the perfect cell's, with its electrons exchanged at the valence band's top and no reservoir for its atoms. Its nearest atoms are in Å from its middle. An atom's moment is the spin in its share of the cell, which can be a neighbour's dangling bond's. A small v is a vacancy.", "notes_with_values_in_HSE06_unless_they_name_another_method": ["Some of these results are doubtful; see the notes after them."], "band_gap_eV": {"HSE06": 5.69, "PBE0": 6.45, "r2SCAN": 4.59}, "binding_energies": {"at_fixed_charge": [{"reaction": "Sr_Hf(+2) + Zr_Hf(0) → Sr_Hf–Zr_Hf(+2)", "binding_eV": {"HSE06": -0.42, "PBE0": -0.43, "r2SCAN": -0.22, "r2SCAN_in_the_large_cell": -0.22}}, {"reaction": "Sr_Hf(+1) + Zr_Hf(0) → Sr_Hf–Zr_Hf(+1)", "binding_eV": {"HSE06": -0.32, "PBE0": -0.33}}, {"reaction": "Sr_Hf(0) + Zr_Hf(0) → Sr_Hf–Zr_Hf(0)", "binding_eV": {"HSE06": -0.45, "PBE0": -0.46, "r2SCAN": -0.25, "r2SCAN_in_the_large_cell": -0.25}}, {"reaction": "Sr_Hf(-1) + Zr_Hf(0) → Sr_Hf–Zr_Hf(-1)", "binding_eV": {"HSE06": 0.05, "PBE0": 0.05, "r2SCAN": 0.04, "r2SCAN_in_the_large_cell": 0.02}}, {"reaction": "Sr_Hf(-2) + Zr_Hf(0) → Sr_Hf–Zr_Hf(-2)", "binding_eV": {"HSE06": 0.05, "PBE0": 0.05, "r2SCAN": 0.04, "r2SCAN_in_the_large_cell": 0.04}}], "by_fermi_level_in_HSE06": [{"fermi_level": "the host's own trapped hole's", "reaction": "Sr_Hf(+2) + Zr_Hf(0) → Sr_Hf–Zr_Hf(+2)", "binding_eV": {"HSE06": -0.42}}, {"fermi_level": "mid-gap", "reaction": "Sr_Hf(-2) + Zr_Hf(0) → Sr_Hf–Zr_Hf(-2)", "binding_eV": {"HSE06": 0.05}}, {"fermi_level": "the conduction band's bottom", "reaction": "Sr_Hf(-2) + Zr_Hf(-1) → Sr_Hf–Zr_Hf(-2) + e⁻", "binding_eV": {"HSE06": -0.06}}], "between_neutral_defects_in_HSE06": {"binding_eV": {"HSE06": -0.45}, "with_their_carriers_in_the_crystal": []}, "further_apart_in_r2SCAN": {"charge": -2, "about": "Some pairings beyond nearest neighbours, on the nearest pair's kinds of site, each relaxed once at its spin, with no search. A negative energy means that it's bound more strongly.", "pairings": [{"sites_apart_Å": 4.54, "energy_above_the_nearest_pair_eV": {"r2SCAN": 0.02}}]}}, "stable_charges_in_HSE06": [2, 1, 0, -1, -2], "charge_transition_levels": [{"transition": "(+2/+1)", "above_valence_band_eV": {"HSE06": 0.28, "PBE0": 0.66}, "below_conduction_band_in_HSE06_eV": 5.41}, {"transition": "(+1/0)", "above_valence_band_eV": {"HSE06": 0.72, "PBE0": 1.1}, "below_conduction_band_in_HSE06_eV": 4.97}, {"transition": "(0/-1)", "above_valence_band_eV": {"HSE06": 0.83, "PBE0": 1.2, "r2SCAN": 0.09, "r2SCAN_in_the_large_cell": 0.11}, "below_conduction_band_in_HSE06_eV": 4.86}, {"transition": "(-1/-2)", "above_valence_band_eV": {"HSE06": 1.09, "PBE0": 1.47, "r2SCAN": 0.44, "r2SCAN_in_the_large_cell": 0.45}, "below_conduction_band_in_HSE06_eV": 4.6}], "parts_alone": {"Sr_Hf": {"stable_charges_in_HSE06": [2, 1, 0, -2], "charge_transition_levels": [{"transition": "(+2/+1)", "above_valence_band_eV": {"HSE06": 0.38, "PBE0": 0.76, "r2SCAN": -0.19, "r2SCAN_in_the_large_cell": -0.18}, "below_conduction_band_in_HSE06_eV": 5.3}, {"transition": "(+1/0)", "above_valence_band_eV": {"HSE06": 0.59, "PBE0": 0.97, "r2SCAN": -0.08, "r2SCAN_in_the_large_cell": -0.08}, "below_conduction_band_in_HSE06_eV": 5.1}, {"transition": "(0/-2)", "above_valence_band_eV": {"HSE06": 1.21, "PBE0": 1.59, "r2SCAN": 0.41, "r2SCAN_in_the_large_cell": 0.42}, "below_conduction_band_in_HSE06_eV": 4.48}], "levels_of_metastable_charges_between": [{"transition": "(0/-1)", "above_valence_band_eV": {"HSE06": 1.33, "PBE0": 1.72, "r2SCAN": 0.38, "r2SCAN_in_the_large_cell": 0.38}, "below_conduction_band_in_HSE06_eV": 4.36}, {"transition": "(-1/-2)", "above_valence_band_eV": {"HSE06": 1.08, "PBE0": 1.47, "r2SCAN": 0.44, "r2SCAN_in_the_large_cell": 0.46}, "below_conduction_band_in_HSE06_eV": 4.6}]}, "Zr_Hf": {"stable_charges_in_HSE06": [0, -1], "charge_transition_levels": [{"transition": "(0/-1)", "above_valence_band_eV": {"HSE06": 5.58, "PBE0": 5.99, "r2SCAN": 4.71}, "below_conduction_band_in_HSE06_eV": 0.11}]}}, "states": [{"method": "HSE06", "charge": 2, "stable_for_fermi_levels_eV": [0.0, 0.28], "net_spin_μB": 2, "structure": "One Sr lies on a 7-fold site of Hf, with 7 O at 2.31 to 2.53 Å. One Zr lies 0.30 Å from a 7-fold site of Hf, with 7 O at 2.06 to 2.26 Å. Those two atoms are 4.05 Å apart. Of the host's other atoms, these have drawn together: O–O from 2.57 to 1.47 Å. Of the host's other atoms, these have drawn apart: Hf–O from 2.04 to 2.70 Å. Its largest moments, in μB, are 0.67 on O, 0.57 on O, 0.40 on O and 0.28 on O.", "energy_eV": {"HSE06": 23718.107}, "of_which_Kumagai_Oba_correction_eV": 0.046, "nearest_atoms": ["Sr -1.49 -1.36 0.09", "Zr 1.49 1.36 -0.09", "O 0.15 2.82 0.48", "O 2.77 2.47 -1.26", "O -0.27 0.63 -0.88", "O 1.95 -0.15 1.25", "O 2.49 2.39 1.44", "O 0.30 1.58 -1.84", "O 2.34 -0.26 -1.42", "O -2.42 -2.90 -1.36", "O 0.58 -2.37 0.57", "O -2.87 -0.22 -1.55", "O -2.81 -2.93 1.42", "O -0.67 -0.37 2.16", "O -3.25 -0.12 1.29", "O -0.33 1.82 3.02", "O 2.44 -2.82 1.44"], "next_state_found": {"method": "HSE06", "higher_by_eV": {"HSE06": 0.3}, "net_spin_μB": 2, "structure": "One Sr lies on a 7-fold site of Hf, with 7 O at 2.24 to 2.57 Å. One Zr lies 0.30 Å from a 7-fold site of Hf, with 7 O at 2.06 to 2.25 Å. Those two atoms are 4.10 Å apart. Of the host's other atoms, these have drawn together: O–O from 2.57 to 1.48 Å. Of the host's other atoms, these have drawn apart: Hf–O from 2.04 to 2.67 Å. Its largest moments, in μB, are 0.77 on O, 0.60 on O and 0.34 on O."}}, {"method": "HSE06", "charge": 1, "stable_for_fermi_levels_eV": [0.28, 0.72], "net_spin_μB": 1, "structure": "One Sr lies on a 7-fold site of Hf, with 7 O at 2.32 to 2.54 Å. One Zr lies 0.30 Å from a 7-fold site of Hf, with 7 O at 2.05 to 2.26 Å. Those two atoms are 4.06 Å apart. Of the host's other atoms, these have drawn together: O–O from 2.57 to 1.47 Å. Of the host's other atoms, these have drawn apart: Hf–O from 2.04 to 2.70 Å. Its largest moments, in μB, are 0.56 on O and 0.40 on O.", "energy_eV": {"HSE06": 23718.389}, "of_which_Kumagai_Oba_correction_eV": -0.034, "nearest_atoms": ["Sr -1.50 -1.36 0.09", "Zr 1.50 1.36 -0.09", "O 0.15 2.80 0.49", "O 1.95 -0.14 1.24", "O 2.78 2.47 -1.27", "O -0.26 0.62 -0.88", "O 2.49 2.39 1.44", "O 0.31 1.58 -1.85", "O 2.35 -0.26 -1.42", "O -2.42 -2.92 -1.37", "O 0.60 -2.34 0.53", "O -0.78 -0.56 2.20", "O -2.87 -0.22 -1.57", "O -2.81 -2.95 1.42", "O -3.29 -0.11 1.25", "O 2.43 -2.82 1.42"], "next_state_found": {"method": "HSE06", "higher_by_eV": {"HSE06": 0.16}, "net_spin_μB": 1, "structure": "One Sr lies on a 7-fold site of Hf, with 7 O at 2.25 to 2.53 Å. One Zr lies on a 7-fold site of Hf, with 7 O at 2.06 to 2.25 Å. Those two atoms are 4.06 Å apart. Of the host's other atoms, these have drawn together: O–O from 2.57 to 1.47 Å. Of the host's other atoms, these have drawn apart: Hf–O from 2.04 to 2.68 Å. Its largest moments, in μB, are 0.76 on O."}}, {"method": "HSE06", "charge": 0, "stable_for_fermi_levels_eV": [0.72, 0.83], "net_spin_μB": 0, "structure": "One Sr lies on a 7-fold site of Hf, with 7 O at 2.25 to 2.55 Å. One Zr lies on a 7-fold site of Hf, with 7 O at 2.06 to 2.25 Å. Those two atoms are 4.08 Å apart. Of the host's other atoms, these have drawn together: O–O from 2.57 to 1.48 Å. Of the host's other atoms, these have drawn apart: Hf–O from 2.04 to 2.69 Å.", "energy_eV": {"HSE06": 23719.109}, "of_which_Kumagai_Oba_correction_eV": 0, "nearest_atoms": ["Sr -1.54 -1.33 0.10", "Zr 1.54 1.33 -0.10", "O 2.00 -0.18 1.22", "O 2.81 2.45 -1.26", "O 0.19 2.78 0.49", "O -0.23 0.62 -0.89", "O 2.52 2.36 1.44", "O 0.34 1.58 -1.86", "O 2.38 -0.28 -1.42", "O 0.40 -2.39 0.52", "O -2.39 -2.93 -1.38", "O -0.74 -0.56 2.19", "O -2.86 -0.21 -1.59", "O -3.29 -0.10 1.27", "O -2.81 -2.96 1.43"], "next_state_found": {"method": "HSE06", "higher_by_eV": {"HSE06": 0.11}, "net_spin_μB": 0, "structure": "One Sr lies 0.34 Å from a 7-fold site of Hf, with 7 O at 2.26 to 2.58 Å. One Zr lies on a 7-fold site of Hf, with 7 O at 1.94 to 2.74 Å. Those two atoms are 3.26 Å apart. Of the host's other atoms, these have drawn together: O–O from 2.93 to 1.45 Å. Of the host's other atoms, these have drawn apart: Hf–O from 2.25 to 3.24 Å and O–Hf from 2.14 to 2.84 Å."}}, {"method": "HSE06", "charge": -1, "stable_for_fermi_levels_eV": [0.83, 1.09], "net_spin_μB": 1, "structure": "One Sr lies on a 7-fold site of Hf, with 7 O at 2.27 to 2.48 Å. One Zr lies on a 7-fold site of Hf, with 7 O at 1.94 to 2.29 Å. Those two atoms are 3.94 Å apart. Its largest moments, in μB, are 0.56 on O and 0.40 on O.", "energy_eV": {"HSE06": 23719.941}, "of_which_Kumagai_Oba_correction_eV": 0.24, "nearest_atoms": ["Sr -1.40 -1.37 0.21", "Zr 1.40 1.37 -0.21", "O -0.28 0.47 -0.51", "O 0.27 2.93 0.51", "O 0.71 2.02 -2.16", "O 2.08 -0.09 1.26", "O 3.01 2.48 -1.19", "O 2.50 -0.22 -1.40", "O 2.56 2.42 1.46", "O -2.27 -2.88 -1.33", "O 0.73 -2.32 0.60", "O -0.69 -0.59 2.36", "O -2.71 -2.94 1.49", "O -3.16 -0.06 1.33", "O -2.70 -0.13 -1.50", "O 2.58 -2.76 1.46"], "next_state_found": {"method": "HSE06", "higher_by_eV": {"HSE06": 0.03}, "net_spin_μB": 1, "structure": "One Sr lies on a 7-fold site of Hf, with 7 O at 2.27 to 2.48 Å. One Zr lies on a 7-fold site of Hf, with 7 O at 2.00 to 2.26 Å. Those two atoms are 3.53 Å apart. Its largest moments, in μB, are 0.56 on O and 0.40 on O."}}, {"method": "HSE06", "charge": -2, "stable_for_fermi_levels_eV": [1.09, 5.69], "net_spin_μB": 0, "structure": "One Sr lies on a 7-fold site of Hf, with 7 O at 2.27 to 2.45 Å. One Zr lies on a 7-fold site of Hf, with 7 O at 1.93 to 2.28 Å. Those two atoms are 3.96 Å apart.", "energy_eV": {"HSE06": 23721.028}, "of_which_Kumagai_Oba_correction_eV": 0.666, "nearest_atoms": ["Sr -1.44 -1.34 0.21", "Zr 1.44 1.34 -0.21", "O -0.26 0.47 -0.51", "O 0.32 2.92 0.50", "O 0.75 2.00 -2.17", "O 2.13 -0.13 1.24", "O 3.05 2.47 -1.18", "O 2.54 -0.24 -1.39", "O 0.53 -2.39 0.60", "O 2.60 2.39 1.46", "O -2.24 -2.89 -1.33", "O -0.65 -0.59 2.36", "O -2.69 -2.96 1.51", "O -3.17 -0.05 1.35", "O -2.68 -0.13 -1.52"], "next_state_found": {"method": "HSE06", "higher_by_eV": {"HSE06": 0.03}, "net_spin_μB": 0, "structure": "One Sr lies on a 7-fold site of Hf, with 7 O at 2.27 to 2.45 Å. One Zr lies on a 7-fold site of Hf, with 7 O at 1.98 to 2.27 Å. Those two atoms are 3.48 Å apart."}}, {"method": "HSE06", "charge": -3, "stable_for_fermi_levels_eV": null, "net_spin_μB": 1, "structure": "One Sr lies on a 7-fold site of Hf, with 7 O at 2.27 to 2.46 Å. One Zr lies on a 7-fold site of Hf, with 7 O at 2.10 to 2.31 Å. Those two atoms are 4.06 Å apart. Its largest moments, in μB, are 0.40 on Zr.", "energy_eV": {"HSE06": 23726.914}, "of_which_Kumagai_Oba_correction_eV": 1.217}, {"method": "HSE06", "charge": -4, "stable_for_fermi_levels_eV": null, "net_spin_μB": 0, "structure": "One Sr lies on a 7-fold site of Hf, with 7 O at 2.27 to 2.46 Å. One Zr lies on a 7-fold site of Hf, with 7 O at 2.11 to 2.35 Å. Those two atoms are 4.14 Å apart.", "energy_eV": {"HSE06": 23732.958}, "of_which_Kumagai_Oba_correction_eV": 1.906}, {"method": "HSE06", "charge": -6, "stable_for_fermi_levels_eV": null, "net_spin_μB": 0, "structure": "One Sr lies on a 7-fold site of Hf, with 7 O at 2.26 to 2.53 Å. One Zr lies on a 7-fold site of Hf, with 7 O at 2.17 to 2.43 Å. Those two atoms are 3.49 Å apart.", "energy_eV": {"HSE06": 23746.1}, "of_which_Kumagai_Oba_correction_eV": 3.986}], "search": {"charges_tried": [-6, -5, -4, -3, -2, -1, 0, 1, 2], "r2SCAN_relaxations_in_the_small_cell": 453, "r2SCAN_relaxations_in_the_main_cell": 63, "HSE06_relaxations": 63}, "host_crystal": {"lattice": "relaxed in r²SCAN", "primitive_cell_Å": ["5.1140 0.0000 -0.0063", "0.0000 5.1815 0.0000", "-0.8642 0.0000 5.2243"], "atoms_Å": ["Hf 0.8923 0.2168 1.5230", "Hf 3.3574 4.9648 3.6950", "Hf 3.7896 2.8075 1.0828", "Hf 0.4602 2.3740 4.1351", "O -0.1845 3.8465 2.7241", "O 4.4343 1.3350 2.4938", "O 4.0022 1.2557 5.1060", "O 0.2476 3.9258 0.1120", "O 1.6318 0.8613 3.4243", "O 2.6180 4.3202 1.7937", "O 2.1859 3.4521 4.4058", "O 2.0639 1.7294 0.8121"], "static_permittivity_in_r2SCAN_xx_yy_zz": [19.8, 18.3, 15.0], "supercells": {"small": {"atoms": 96, "nearest_image_Å": 10.6}, "main": {"atoms": 144, "nearest_image_Å": 12.4, "matrix": [[-1, 2, -1], [1, 2, 1], [2, -1, -1]], "k_point": [0.23, -0.23, -0.208]}, "large": {"atoms": 288, "nearest_image_Å": 15.9}}}, "notes_on_the_results": {"notes_with_values_in_HSE06_unless_they_name_another_method": ["Sr_Hf–Zr_Hf(+2) has more bonds between the host's anions than at -2, so its further holes may be held by the rearranged host as much as by the defect.", "Sr_Hf–Zr_Hf(+1) has more bonds between the host's anions than at -2, so its further holes may be held by the rearranged host as much as by the defect.", "Sr_Hf(+2) has more bonds between the host's anions than at -2, so its further holes may be held by the rearranged host as much as by the defect.", "Sr_Hf(+1) has more bonds between the host's anions than at -2, so its further holes may be held by the rearranged host as much as by the defect.", "Sr_Hf(0) has more of the host's atoms off their sites than at -2, so its further carriers may be held by the rearranged host as much as by the defect.", "In HSE06 the host traps a hole by itself, 0.10 eV from the band's edge, so a further one that a defect holds no more than 0.05 eV deeper isn't counted."]}, "run_times": ["search of many r²SCAN relaxations, four at a time, in the small cell, 12 runs (96 atoms): 1,734 to 5,331 s each on 16 vCPUs (AMD EPYC, Intel Xeon).", "r²SCAN relaxation, in the main cell, 65 runs: 68 to 867 s each on 8 vCPUs (AMD EPYC, Intel Xeon).", "HSE06 band edges, in the primitive cell (12 atoms): 17 s on 32 vCPUs (AMD EPYC).", "r²SCAN band edges, in the primitive cell, 2 runs (12 atoms): 8 to 42 s each on 32 vCPUs (AMD EPYC).", "HSE06 relaxation, in the main cell, 64 runs: 7 to 47 s each on one H100.", "HSE06 relaxation, in the main cell, which ended unfinished: 57 s on one H100.", "r²SCAN relaxation, in the large cell: 94 s on 32 vCPUs (AMD EPYC).", "r²SCAN relaxation, in the large cell, 5 runs: 7 to 16 s each on one H100.", "PBE0 relaxation, in the main cell, 6 runs: 6 to 12 s each on one H100.", "PBE0 band edges, in the primitive cell (12 atoms): 15 s on 32 vCPUs (AMD EPYC)."]}